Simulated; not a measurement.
{"formula": "C22H12S", "space_group": "P2_1", "property": "orbital make-up of the electronic states", "method": {"name": "r²SCAN+rVV10, with Löwdin's projections of the states", "program": "our DFT code", "known_error": "In our tests on 61 crystals, our DFT code and VASP agreed within 0.05 eV on a centre and 1 point on a share nine times in ten, but another choice of orbitals often changes a share by 10 to 60% of itself, and typically moves a centre by 0.1 eV, or by 0.3 for an early metal's d and 0.7 for a metal's p."}, "notes": ["Our DFT code projects the states on free atoms' orbitals, made orthogonal by Löwdin's method, and our own script averages over energy, so counts and shares are approximate.", "A shell's centre is the mean energy of the middle 80% of its filled states, over all its element's atoms, and its marks are the means around their 10% and 90% points. Its count includes its share of the bonds, so a formally empty shell has one too.", "Energies are from the valence-band top, and states are counted down to −12 eV, or −17 for C 2p and S 3p. A shell may have gaps between its marks, so its centre is a mean and needn't be a level. Weight in a distant band can pull a mark far out, and the centre too.", "The shares of the highest filled and the lowest empty state are means over any states that are degenerate with them. Those within 0.3 eV can differ, since a flatter band nearby can outweigh that state.", "The rest of the states lies in shells that aren't named, such as most elements' outer s, or in no orbital, as between the atoms.", "The remaining notes are on the crystal's structure and ground state.", "In a crystal of molecules, the gap in r²SCAN+rVV10 was typically 35 to 45% narrower than by G₀W₀ in our tests."], "values": {"filled_shells": {"C 2p": {"electrons_per_atom": 3.0, "centre_eV": null, "lower_mark_eV": null, "upper_mark_eV": -2.0}, "H 1s": {"electrons_per_atom": 0.7, "centre_eV": -6.57, "lower_mark_eV": -10.2, "upper_mark_eV": -4.0}, "S 3p": {"electrons_per_atom": 4.0, "centre_eV": -4.3, "lower_mark_eV": -9.1, "upper_mark_eV": -0.7}}, "shares_within_0.3_eV_of_the_valence_band_top_percent": {"C 2p": 79, "S 3p": 20, "the rest": 1}, "shares_within_0.3_eV_of_the_conduction_band_bottom_percent": {"C 2p": 92, "S 3p": 4, "the rest": 3}, "shares_of_the_highest_filled_state_percent": {"C 2p": 79, "S 3p": 20, "the rest": 1}, "shares_of_the_lowest_empty_state_percent": {"C 2p": 88, "S 3p": 7, "H 1s": 1, "the rest": 5}}, "structure": {"cell": {"a": 8.196, "b": 3.794, "c": 21.163, "beta": 91.56}, "sites": [["C", "2a", 0.0249, -0.008, 0.0786], ["C", "2a", 0.0308, 0.7628, 0.7989], ["C", "2a", 0.0583, 0.8996, 0.737], ["C", "2a", 0.0752, 0.3996, 0.3062], ["C", "2a", 0.1253, 0.1326, 0.1846], ["C", "2a", 0.1336, 0.6159, 0.9066], ["C", "2a", 0.1343, 0.1921, 0.6098], ["C", "2a", 0.1489, 0, 0.1225], ["C", "2a", 0.1595, 0.7528, 0.8451], ["C", "2a", 0.1717, 0.3244, 0.5502], ["C", "2a", 0.2185, 0.029, 0.7219], ["C", "2a", 0.2281, 0.2705, 0.2896], ["C", "2a", 0.2527, 0.1383, 0.23], ["C", "2a", 0.2526, 0.1734, 0.659], ["C", "2a", 0.2647, 0.6039, 0.9505], ["C", "2a", 0.3162, 0.8784, 0.8294], ["C", "2a", 0.3266, 0.4456, 0.5381], ["C", "2a", 0.3398, 0.0123, 0.7678], ["C", "2a", 0.4087, 0.3003, 0.6448], ["C", "2a", 0.4178, 0.725, 0.9344], ["C", "2a", 0.4435, 0.8635, 0.8748], ["C", "2a", 0.4459, 0.4344, 0.5862], ["H", "2a", 0.0444, 0.8892, 0.0316], ["H", "2a", 0.0772, 0.3306, 0.5133], ["H", "2a", 0.2449, 0.4921, 0.9969], ["H", "2a", 0.2693, 0.9044, 0.111], ["H", "2a", 0.3274, 0.276, 0.3245], ["H", "2a", 0.3718, 0.0395, 0.2176], ["H", "2a", 0.354, 0.5497, 0.4919], ["H", "2a", 0.4318, 0.0304, 0.4221], ["H", "2a", 0.4617, 0.103, 0.7582], ["H", "2a", 0.4369, 0.4604, 0.1373], ["H", "2a", 0.5046, 0.2953, 0.681], ["H", "2a", 0.5186, 0.7084, 0.9685], ["S", "2a", 0.0671, 0.5558, 0.3832]], "relaxed_in": "r²SCAN+rVV10", "starting_structure": "a measured one from the Crystallography Open Database"}, "ground_state": {"method": "r²SCAN+rVV10", "program": "our DFT code", "energy_above_hull_meV_per_atom": 143, "magnetic_order": "none"}, "notes_on_the_results": {"notes": ["Part of C 2p lies far down, among the s bands, which pull its lower mark down to −12.5 eV, and can pull its centre too, which comes out at −6.13 eV, so neither is given as a value.", "The remaining notes are on the crystal's structure and ground state.", "Its volume ends 6% smaller than in the measured structure from which it began. The calculation leaves out thermal and zero-point expansion."]}, "run_times": {"this_property": ["Our DFT code, r²SCAN+rVV10 single point with density of states (70 atoms, 63 k-points, 315-point k-mesh for the density of states): 3.3 min on 16 vCPUs (AMD EPYC)."]}}